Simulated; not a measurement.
{"formula": "Hf4IrPt3", "space_group": "Pmm2", "property": "electric field gradients and quadrupole couplings", "method": {"name": "r²SCAN", "program": "dft", "known_error": "These runs use's own PAW data, which differ from the ground state's."}, "notes": ["The gradients are for atoms at rest. Vzz is the tensor's principal value of largest size. A coupling is the size of eQVzz/h, for the isotope's tabulated quadrupole moment Q (Stone, IAEA, INDC(NDS)-0833, 2021). A site's number counts its element's sites in the structure's order.", "Spin–orbit coupling is left out, which can move the gradients at and beside Hf, Ir and Pt. In our tests it moved some heavy elements' by next to nothing, and Bi's in Bi₂Se₃ by over half."], "caution": "Some of these results are doubtful; see the notes after them.", "values": {"sites": {"Hf1": {"Vzz_1e21_V_per_m2": 4.59, "asymmetry": 0.49, "isotope": "177Hf", "quadrupole_coupling_size_MHz": 374, "highest_NQR_line_MHz": 78.1}, "Hf2": {"Vzz_1e21_V_per_m2": 1.26, "asymmetry": 0.74, "isotope": "177Hf", "quadrupole_coupling_size_MHz": 103, "highest_NQR_line_MHz": 20.8}, "Hf3": {"Vzz_1e21_V_per_m2": -3.37, "asymmetry": 0.21, "isotope": "177Hf", "quadrupole_coupling_size_MHz": 275, "highest_NQR_line_MHz": 58.6}, "Hf4": {"Vzz_1e21_V_per_m2": 4.43, "asymmetry": 0.86, "isotope": "177Hf", "quadrupole_coupling_size_MHz": 361, "highest_NQR_line_MHz": 71.3}, "Ir": {"Vzz_1e21_V_per_m2": 26.7, "asymmetry": 0.24, "Vzz_axis": "along a", "isotope": "191Ir", "quadrupole_coupling_size_MHz": 528, "highest_NQR_line_MHz": 266}, "Pt1": {"Vzz_1e21_V_per_m2": 31.7, "asymmetry": 0.0}, "Pt2": {"Vzz_1e21_V_per_m2": 31.4, "asymmetry": 0.23}, "Pt3": {"Vzz_1e21_V_per_m2": 30.4, "asymmetry": 0.2}}}, "structure": {"cell": {"a": 3.353, "b": 4.294, "c": 10.271}, "sites": [["Hf", "1a", 0, 0, 0], ["Hf", "1b", 0, 0.5, 0.2901], ["Hf", "1c", 0.5, 0, 0.5091], ["Hf", "1d", 0.5, 0.5, 0.7892], ["Ir", "1a", 0, 0, 0.7408], ["Pt", "1b", 0, 0.5, 0.5542], ["Pt", "1c", 0.5, 0, 0.241], ["Pt", "1d", 0.5, 0.5, 0.0573]], "relaxed_in": "r²SCAN", "starting_structure": "a guess, made by putting other elements into another crystal's structure, and relaxing or resizing it with learned potentials"}, "ground_state": {"method": "r²SCAN", "program": "dft", "energy_above_hull_meV_per_atom": 9, "magnetic_order": "none"}, "notes_on_the_results": {"notes": ["By Löwdin's projections in the DFT code, Ir's d orbitals hold 8.03 electrons, and dxy + dx²−y² − (dxz + dyz)/2 − dz² is −0.03, with z along the axis of Vzz. These counts move charge from anions to cations, so they compare only between sites with like neighbours, and to about 0.03 electron. A positive imbalance makes Vzz more positive, but uneven p orbitals, which aren't counted, often outweigh it.", "The gradient at Pt1, Pt2 and Pt3 is what is left of large parts that cancel.", "The gradient at Ir is less sure than the known error says.", "At Hf1, Hf2, Hf3, Hf4, Pt1, Pt2 and Pt3, a coarser mesh of k-points may change the gradient by up to a quarter, or by 0.04 × 10²¹ V/m² where it is small.", "We haven't compared a gradient at Pt1, Pt2 and Pt3 with measurement, so the known error doesn't cover it.", "Where the asymmetry is near 1, Vzz's sign and axis say little."]}, "run_times": {"this_property": ["r²SCAN single point with electric field gradients (8 atoms, 2,496 k-points): 1.8 min on 16 vCPUs (Intel Xeon).", "r²SCAN single point with electric field gradients on a coarser k-mesh as a check (8 atoms, 1,232 k-points): 3.4 min on 4 vCPUs (Intel Xeon).", "r²SCAN single point (8 atoms, 594 k-points): 95 s on 4 vCPUs (AMD EPYC).", "Together these used 49 vCPU-minutes."]}}